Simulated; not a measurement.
{"formula": "ZnSn(BO3)2", "space_group": "R-3", "property": "relaxed structure and formation energy", "method": {"name": "r²SCAN", "program": "dft", "known_error": "On oxides and halides in our tests, it missed measured formation enthalpies by 0.07 eV per atom and volumes by 1% on average. Its competing phases and elements may have used any of our builds. Put on one zero, their energies agreed within 0.13 meV per atom in nine of ten, but about one magnetic run in fifty ended in another state."}, "notes": ["A learned potential took the relaxation's first steps, and DFT finished it. No distortion of lower symmetry was looked for, except any that an order of spins or orbitals brings, so the crystal may be unstable against one.", "The values with spin–orbit coupling rest on a further run, with no atom moved. All the others leave it out.", "The hull is built from a list of measured and predicted phases of these elements, in the same method. Most of those were relaxed by a learned potential and then loosely by DFT, which in a few left the potential's cell as it was.", "Our list of phases has no other structure of this formula, so none was compared.", "The gap in r²SCAN is typically 20 to 30% too narrow, by our tests."], "structure": {"cell": {"a": 4.727, "c": 14.937}, "sites": [["Zn", "3a", 0, 0, 0], ["Sn", "3b", 0, 0, 0.5], ["B", "6c", 0, 0, 0.2484], ["O", "18f", 0.0047, 0.2935, 0.2483]], "relaxed_in": "r²SCAN", "before_relaxation": {"source": "a calculated one, made by putting other elements into a structure from the Materials Project or the Crystallography Open Database and relaxing it with the learned potential PET-OMat", "space_group": "R-3", "cell": {"a": 4.787, "c": 15.188}, "sites": [["Zn", "3a", 0, 0, 0], ["Sn", "3b", 0, 0, 0.5], ["B", "6c", 0, 0, 0.2476], ["O", "18f", 0.0042, 0.2918, 0.2479]]}}, "values": {"formation_energy_eV_per_atom": -2.197, "energy_above_hull_meV_per_atom": 12, "cohesive_energy_eV_per_atom": 5.61, "band_gap_eV": 3.9, "gap_is_direct": false, "least_direct_gap_eV": 4.35, "density_g_per_cm3": 5.2, "volume_Å3_per_atom": 9.63, "magnetic_order": "none", "formation_energy_with_spin_orbit_eV_per_atom": -2.194, "band_gap_with_spin_orbit_eV": 3.9, "least_direct_gap_with_spin_orbit_eV": 4.34, "dimensions_of_bonding": 3, "is_polar": false, "nearest_neighbours_Å": {"B–O": 1.38, "Sn–O": 2.07, "Zn–O": 2.12}, "neighbours": {"Zn": "6 O at 2.12 Å [ZnO₆ octahedron]", "Sn": "6 O at 2.07 Å [SnO₆ octahedron]", "B": "3 O at 1.38 Å", "O": "1 B at 1.38 Å, 1 Sn at 2.07 Å and 1 Zn at 2.12 Å"}, "shortest_distances_of_other_pairs_Å": {"Zn–Sn": 3.69}, "lowest_mixture_of_other_formulas": [{"formula": "Zn4B6O13", "space_group": "I-43m", "share_of_atoms": 0.46, "formation_energy_eV_per_atom": -2.308, "structure_is_from": "the Materials Project"}, {"formula": "SnO2", "space_group": "P4_2/mnm", "share_of_atoms": 0.3, "formation_energy_eV_per_atom": -1.869, "structure_is_from": "the Materials Project"}, {"formula": "ZnB4O7", "space_group": "Pbca", "share_of_atoms": 0.24, "formation_energy_eV_per_atom": -2.442, "structure_is_from": "the Materials Project"}], "energy_above_that_mixture_meV_per_atom": 12}, "notes_on_the_results": {"notes": ["Through its 6 O, Zn shares corners with 6 Sn and 6 B. Through its 6 O, Sn shares corners with 6 Zn and 6 B. Through its 3 O, B shares corners with 3 Zn and 3 Sn.", "The formation energy is relative to hcp Zn, grey Sn, α-rhombohedral B and O₂ molecules.", "No moments survive from a start with parallel spins.", "The band gap is indirect, from the zone-boundary point k = (0, 0.5, 1) to Γ. The least direct gap lies at Γ. Here k is in the reciprocal axes of the conventional cell."]}, "run_times": {"relaxation_and_ground_state": ["The learned potential PET-MAD, first guess at the structure, which DFT may not use (10 atoms): 13 s on 4 vCPUs (AMD EPYC).", "r²SCAN single point, 3 runs (10 atoms): from 6 s (81 k-points) to 9 s (448 k-points) on 4 vCPUs (AMD EPYC), summing to 23 s.", "r²SCAN relaxation (10 atoms, 100 k-points, 4 steps): 8 s on 4 vCPUs (AMD EPYC).", "r²SCAN single point with band energies, 2 runs (10 atoms, 100 k-points): 6 s (bands at 31 k-points) and 12 s (bands at 138 k-points) on 4 vCPUs (AMD EPYC).", "r²SCAN+SOC single point with band energies (10 atoms, 81 k-points, bands at 10 k-points): 10 s on 4 vCPUs (AMD EPYC).", "Together these used 4.8 vCPU-minutes."]}}